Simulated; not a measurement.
{"material": "amorphous SiO₂/largely crystalline HfO₂ with an oxide layer of 75% Ta and 25% P", "family": "dipole layers between amorphous silica and largely crystalline hafnia", "design": {"dopant": "Ta", "codopant": "P", "share": 25}, "added_cations_1e14_per_cm2": {"P": 1.81, "Ta": 5.44}, "method": "Learned potentials made this structure. NEP89 quenched the two films, and PET-MAD relaxed them, and then, with every mass set to 25 u, melted the middle of the stack at 5000 K, held it at 3200 K for 4.5 ps, cooled it to 1400 K in 9 ps and then to 100 K, and relaxed it. r²SCAN at 500 eV (PAW, Γ point, dipole correction) then relaxed it for up to 12 steps, towards 0.12 eV/Å. Atoms tagged 0 stayed where the potentials put them, and those tagged 2 moved as one body. The undoped stacks' and crystalline oxides' values were calculated beforehand in the DFT code, with the same PAW files. A threshold shift is the vacuum step of a blank, which is the same stack with a layer of HfO₂, less this stack's. In trials with P alone, no chain of bonds joined the silica to the hafnia in 3 of 16 cells. The shift of such a cell is that of two separate faces with the oxide between them, and not of a bonded gate stack.", "check_against_measurements": "This method missed its check: for six elements, differences between mean shifts were 0.32 V off, where 0.25 was allowed and predicting no change gives 0.44. That supports a large change's direction, and not its size. The other quantities are unchecked.", "limits": "There is no silicon channel, gate metal or fixed charge, and the layer was put at the interface by hand. The potentials have no explicit long-range electrostatics. PET-MAD's energies favour large dipoles more than r²SCAN's do, so it probably exaggerates differences between layers. The slab's free faces can set its gap. The melt's height is fixed by an assumed volume for each oxide, which the added thickness mostly repeats.", "note": "This is one small glass. Its step scatters from glass to glass by 0.6 to 1.2 V, depending on the layer, so only the mean of many is a prediction. A state's shares are as the DFT code divides it among the atoms, and another division would give other shares.", "zero_of_the_shifts": "The blank only adds HfO₂ to HfO₂, which should shift nothing, yet its vacuum step lies 0.26 ± 0.05 V from that of the stack with no layer, for an unknown cause. So the zero of these shifts is unsure by about that much, and those from the blank were mostly more negative than the measured ones. This layer's mean shift is negative from the blank and positive from the stack with no layer, so the calculation doesn't show which way it moves a threshold.", "threshold_shift_of_all_cells_V": {"mean": -0.209, "standard_error": 0.077, "cells": 125, "mean_from_the_stack_with_no_layer": 0.042}, "r2SCAN": {"vacuum_step_hafnia_less_silica_eV": -1.893, "slab_gap_eV": 3.848, "highest_filled_state_shares": {"O": 0.95, "Si": 0.0, "Hf": 0.05, "Ta": 0.0, "P": 0.0}, "lowest_empty_state_shares": {"O": 0.33, "Si": 0.0, "Hf": 0.05, "Ta": 0.61, "P": 0.0}, "threshold_shift_V": 0.248, "largest_force_left_eV_per_angstrom": 0.089, "dopants": {"P": {"effective_coordination_number": 3.98, "oxygen_bond_angstrom": 1.536, "share_of_its_oxygens_on_Si": 0.0, "share_of_its_oxygens_on_Hf": 0.38}, "Ta": {"effective_coordination_number": 5.16, "oxygen_bond_angstrom": 1.952, "share_of_its_oxygens_on_Si": 0.04, "share_of_its_oxygens_on_Hf": 0.58}}, "Si_O_Si_bridges": 47, "oxygens_on_one_Si": 2, "O_O_bonds": 0}, "structure_from_the_learned_potentials": {"cell_angstrom": [10.5, 10.5, 30.0], "elements": "O Si Si O O Si Si O O Si O O Si O O O O O Si O O O O O O O O O Si O O Si O O O Si Si O O O Si O O O Si O O Si O O Si Si Si O Si O O O O Si O O Si Si Si O Si Si O O O O O O Hf O Hf Hf O O O O Hf Hf O Hf O O O O O O Hf Hf O O Hf Hf O O Hf O O Hf Hf O O O O Hf Hf O O Hf O O Hf O O O O O Hf O O Hf O Hf O Hf O O O O Hf O O O Hf O O O O Hf Ta O O P O O O Ta O O O O O Ta O O Ta Ta O P O O Ta O O O O O", "tags": "0111010000010110100011110101010100000000111101111010001110010101110110011122112221212211122212112211221222211112112111221212121112222212112211211111111111111111111111111111", "positions_angstrom": [[0.079, 10.281, 7.714], [6.988, 3.096, 12.665], [6.918, 5.636, 10.915], [1.085, 3.622, 9.829], [1.404, 2.57, 7.51], [6.817, 3.281, 9.162], [5.028, 10.358, 7.078], [2.867, 2.865, 5.4], [10.083, 4.404, 7.734], [9.795, 4.608, 6.122], [2.537, 8.238, 8.483], [8.274, 2.899, 9.836], [1.362, 2.436, 5.889], [8.966, 8.805, 11.759], [4.496, 0.452, 11.009], [9.0, 10.304, 5.555], [7.83, 6.91, 10.494], [5.268, 10.115, 8.658], [1.043, 3.939, 8.31], [8.203, 4.44, 5.771], [8.668, 9.11, 9.162], [5.586, 6.27, 11.571], [0.082, 2.54, 11.753], [0.713, 8.887, 10.344], [4.459, 1.349, 6.775], [0.319, 9.87, 13.016], [0.972, 0.906, 5.498], [4.377, 8.299, 10.365], [0.024, 10.211, 6.077], [1.476, 4.699, 12.156], [4.045, 9.175, 6.546], [4.566, 2.078, 11.089], [6.815, 3.069, 7.554], [0.403, 8.743, 5.556], [2.076, 5.134, 7.915], [9.358, 0.05, 8.766], [3.682, 5.298, 8.137], [0.218, 3.483, 5.362], [10.279, 6.094, 5.673], [7.656, 1.917, 5.436], [4.237, 6.764, 10.856], [0.551, 7.284, 12.46], [7.426, 4.546, 12.027], [2.992, 2.61, 11.286], [0.621, 7.326, 6.296], [3.925, 5.632, 9.71], [5.46, 2.678, 12.308], [5.168, 9.703, 10.215], [6.644, 9.384, 10.792], [2.228, 7.192, 6.085], [0.072, 8.744, 11.874], [4.264, 2.882, 6.246], [7.805, 0.562, 6.3], [8.265, 0.832, 7.845], [9.18, 2.115, 10.976], [5.486, 2.524, 9.782], [6.648, 4.856, 9.519], [6.435, 10.212, 6.296], [4.238, 3.925, 7.504], [1.539, 6.254, 11.696], [4.31, 6.599, 7.384], [1.199, 6.425, 10.103], [3.308, 7.849, 7.094], [1.484, 3.292, 11.334], [1.129, 7.776, 9.183], [9.678, 0.812, 10.14], [7.058, 3.302, 5.984], [7.988, 8.531, 10.52], [3.056, 6.745, 11.946], [5.545, 3.432, 5.367], [0.199, 7.421, 7.88], [8.087, 1.98, 12.179], [9.731, 7.195, 20.977], [10.458, 1.078, 18.58], [4.253, 3.752, 23.112], [0.371, 3.754, 24.587], [6.012, 9.138, 20.546], [9.987, 9.926, 14.794], [5.669, 5.506, 22.629], [3.139, 5.501, 22.824], [2.813, 0.25, 24.635], [3.495, 0.291, 17.146], [6.917, 2.001, 24.213], [0.394, 5.359, 20.35], [8.39, 5.502, 22.825], [6.918, 9.0, 24.213], [4.806, 2.008, 19.082], [1.68, 7.02, 20.248], [4.335, 7.06, 20.737], [8.062, 7.25, 24.636], [5.622, 3.754, 24.584], [5.666, 2.004, 22.627], [3.294, 3.505, 19.422], [1.668, 8.999, 24.214], [6.723, 6.549, 15.774], [9.69, 3.774, 21.053], [1.668, 5.5, 24.215], [4.254, 7.252, 23.114], [9.847, 8.923, 19.062], [7.016, 5.838, 18.584], [1.668, 2.001, 24.213], [0.372, 0.254, 24.586], [0.844, 3.927, 15.931], [9.505, 3.752, 23.113], [9.504, 7.253, 23.113], [0.371, 7.256, 24.589], [0.417, 2.005, 22.629], [2.356, 9.322, 19.82], [10.002, 0.285, 20.967], [8.392, 7.394, 19.158], [5.857, 5.486, 20.448], [3.14, 9.0, 22.825], [7.813, 1.962, 19.06], [8.34, 3.952, 18.6], [8.063, 0.25, 24.635], [1.792, 3.934, 20.7], [8.68, 0.169, 19.377], [4.596, 3.744, 21.05], [2.812, 7.248, 24.637], [3.139, 2.003, 22.824], [4.841, 4.721, 18.806], [8.389, 9.002, 22.824], [3.594, 0.334, 19.114], [2.814, 3.751, 24.638], [2.303, 5.374, 18.434], [9.503, 0.252, 23.111], [4.65, 0.238, 20.978], [6.168, 2.075, 20.544], [4.185, 4.61, 16.128], [4.253, 0.252, 23.112], [5.621, 0.256, 24.585], [0.419, 5.506, 22.63], [8.39, 2.003, 22.823], [5.621, 7.255, 24.588], [0.595, 8.77, 20.567], [0.418, 9.005, 22.629], [2.307, 1.638, 19.936], [4.651, 9.022, 19.018], [6.918, 5.5, 24.214], [5.668, 9.005, 22.63], [6.963, 7.278, 20.67], [7.22, 0.305, 20.895], [8.064, 3.75, 24.637], [0.455, 2.216, 20.42], [7.455, 2.167, 15.834], [0.474, 0.918, 15.852], [4.492, 0.403, 14.313], [2.147, 8.014, 16.061], [7.328, 9.23, 18.988], [2.12, 8.094, 17.6], [8.356, 7.768, 17.132], [2.348, 4.774, 16.639], [6.868, 3.86, 17.036], [0.869, 8.646, 15.549], [8.47, 8.401, 14.8], [2.378, 2.917, 17.571], [10.497, 3.496, 18.794], [3.28, 7.569, 19.125], [8.466, 0.784, 15.104], [3.434, 8.6, 15.518], [0.476, 2.292, 17.093], [5.655, 5.467, 17.094], [7.058, 3.152, 14.283], [7.492, 7.935, 15.894], [9.504, 5.7, 18.883], [6.085, 1.118, 16.462], [4.759, 10.187, 15.859], [4.507, 6.883, 17.719], [9.066, 2.788, 16.833], [2.086, 6.483, 15.742], [7.124, 3.919, 20.366], [6.348, 8.956, 15.984]]}, "structure_after_r2SCAN": {"cell_angstrom": [10.5, 10.5, 30.0], "elements": "O Si Si O O Si Si O O Si O O Si O O O O O Si O O O O O O O O O Si O O Si O O O Si Si O O O Si O O O Si O O Si O O Si Si Si O Si O O O O Si O O Si Si Si O Si Si O O O O O O Hf O Hf Hf O O O O Hf Hf O Hf O O O O O O Hf Hf O O Hf Hf O O Hf O O Hf Hf O O O O Hf Hf O O Hf O O Hf O O O O O Hf O O Hf O Hf O Hf O O O O Hf O O O Hf O O O O Hf Ta O O P O O O Ta O O O O O Ta O O Ta Ta O P O O Ta O O O O O", "tags": "0111010000010110100011110101010100000000111101111010001110010101110110011122112221212211122212112211221222211112112111221212121112222212112211211111111111111111111111111111", "positions_angstrom": [[0.079, 10.281, 7.714], [7.095, 3.078, 12.669], [7.002, 5.646, 10.924], [1.145, 3.597, 9.822], [1.404, 2.57, 7.51], [6.89, 3.31, 9.16], [5.028, 10.358, 7.078], [2.867, 2.865, 5.4], [10.083, 4.404, 7.734], [9.795, 4.608, 6.122], [2.537, 8.238, 8.483], [8.368, 2.932, 9.795], [1.362, 2.436, 5.889], [9.065, 8.893, 11.775], [4.59, 0.472, 11.034], [9.0, 10.304, 5.555], [7.939, 6.923, 10.577], [5.268, 10.115, 8.658], [1.043, 3.939, 8.31], [8.203, 4.44, 5.771], [8.69, 9.113, 9.18], [5.648, 6.266, 11.547], [0.137, 2.534, 11.748], [0.747, 8.872, 10.299], [4.459, 1.349, 6.775], [0.653, 9.901, 12.872], [0.972, 0.906, 5.498], [4.413, 8.304, 10.369], [0.024, 10.211, 6.077], [1.518, 4.694, 12.137], [4.045, 9.175, 6.546], [4.657, 2.1, 11.13], [6.815, 3.069, 7.554], [0.403, 8.743, 5.556], [2.076, 5.134, 7.915], [9.358, 0.05, 8.766], [3.682, 5.298, 8.137], [0.218, 3.483, 5.362], [10.279, 6.094, 5.673], [7.656, 1.917, 5.436], [4.291, 6.761, 10.843], [0.596, 7.28, 12.432], [7.501, 4.537, 12.024], [3.072, 2.622, 11.311], [0.621, 7.326, 6.296], [3.96, 5.625, 9.706], [5.538, 2.714, 12.366], [5.216, 9.705, 10.221], [6.687, 9.364, 10.804], [2.228, 7.192, 6.085], [0.168, 8.75, 11.836], [4.264, 2.882, 6.246], [7.805, 0.562, 6.3], [8.265, 0.832, 7.845], [9.246, 2.123, 10.939], [5.581, 2.561, 9.832], [6.746, 4.892, 9.509], [6.435, 10.212, 6.296], [4.238, 3.925, 7.504], [1.589, 6.246, 11.676], [4.31, 6.599, 7.384], [1.24, 6.405, 10.088], [3.308, 7.849, 7.094], [1.549, 3.282, 11.329], [1.144, 7.752, 9.167], [9.74, 0.822, 10.114], [7.058, 3.302, 5.984], [8.057, 8.55, 10.567], [3.109, 6.727, 11.937], [5.545, 3.432, 5.367], [0.199, 7.421, 7.88], [8.122, 1.943, 12.096], [10.608, 7.283, 20.861], [11.268, 1.181, 18.455], [5.159, 3.833, 22.999], [1.277, 3.836, 24.473], [6.868, 9.209, 20.426], [10.682, 10.019, 14.743], [6.574, 5.588, 22.516], [4.044, 5.583, 22.711], [3.719, 0.332, 24.522], [4.302, 0.377, 17.041], [7.822, 2.082, 24.099], [1.26, 5.445, 20.227], [9.296, 5.583, 22.711], [7.823, 9.082, 24.099], [5.659, 2.099, 18.967], [2.543, 7.116, 20.138], [5.215, 7.168, 20.619], [8.968, 7.331, 24.523], [6.528, 3.836, 24.471], [6.572, 2.086, 22.514], [4.149, 3.588, 19.305], [2.574, 9.08, 24.101], [7.546, 6.609, 15.671], [10.573, 3.863, 20.941], [2.573, 5.582, 24.102], [5.16, 7.333, 23.0], [10.697, 9.011, 18.946], [7.853, 5.932, 18.467], [2.573, 2.082, 24.099], [1.277, 0.336, 24.472], [1.644, 4.039, 15.818], [10.41, 3.833, 22.999], [10.409, 7.334, 22.999], [1.277, 7.337, 24.475], [1.322, 2.087, 22.516], [3.216, 9.414, 19.726], [10.873, 0.364, 20.849], [9.252, 7.475, 19.054], [6.723, 5.574, 20.338], [4.046, 9.082, 22.711], [8.644, 2.048, 18.954], [9.173, 4.038, 18.472], [8.969, 0.332, 24.522], [2.648, 4.012, 20.563], [9.521, 0.257, 19.27], [5.468, 3.821, 20.933], [3.718, 7.33, 24.524], [4.045, 2.085, 22.71], [5.673, 4.828, 18.711], [9.295, 9.084, 22.711], [4.448, 0.428, 19.007], [3.719, 3.832, 24.525], [3.133, 5.484, 18.318], [10.409, 0.334, 22.998], [5.528, 0.331, 20.858], [7.028, 2.156, 20.426], [5.004, 4.725, 16.017], [5.158, 0.334, 22.998], [6.527, 0.337, 24.472], [1.324, 5.587, 22.517], [9.295, 2.084, 22.709], [6.526, 7.336, 24.475], [1.446, 8.866, 20.449], [1.324, 9.086, 22.515], [3.152, 1.72, 19.81], [5.504, 9.117, 18.893], [7.824, 5.582, 24.101], [6.574, 9.086, 22.516], [7.839, 7.356, 20.57], [8.086, 0.38, 20.79], [8.969, 3.832, 24.524], [1.305, 2.298, 20.29], [8.137, 2.243, 15.768], [1.235, 1.032, 15.72], [5.384, 0.471, 14.238], [2.933, 8.122, 15.96], [8.175, 9.308, 18.884], [2.943, 8.21, 17.502], [9.185, 7.848, 17.03], [3.161, 4.869, 16.526], [7.648, 3.926, 16.962], [1.671, 8.781, 15.435], [9.229, 8.48, 14.71], [3.185, 3.034, 17.458], [11.317, 3.581, 18.665], [4.124, 7.67, 19.016], [9.188, 0.891, 15.022], [4.225, 8.685, 15.394], [1.252, 2.411, 16.948], [6.462, 5.559, 16.99], [7.388, 3.11, 14.27], [8.285, 7.996, 15.819], [10.345, 5.779, 18.78], [6.891, 1.134, 16.498], [5.562, 10.228, 15.78], [5.342, 6.992, 17.603], [9.842, 2.89, 16.699], [2.857, 6.595, 15.653], [7.986, 4.012, 20.247], [7.131, 8.997, 15.95]]}, "run_times": ["melt and quench of 2 cells with the learned potential PET-MAD, 64 runs (172 atoms): 3,131 to 8,071 s each on 4 vCPUs (AMD EPYC).", "r²SCAN relaxation, 128 runs (172 atoms): 114 to 1,486 s each on 16 vCPUs (AMD EPYC, Intel Xeon).", "HSE06 single point, 4 runs (172 atoms): 612 to 1,026 s each on 16 vCPUs (AMD EPYC, Intel Xeon)."]}